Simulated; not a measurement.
{"formula": "TmIn3", "space_group": "Pm-3m", "property": "optical response and colour of a metal", "method": {"name": "r²SCAN", "program": "our DFT code", "known_error": "In our tests on 21 metals, its reflectance near 633 nm missed the measured one by 4 percentage points in the median, but by 19 to 28 in copper, TiN and AuAl₂, and in an earlier test by 38 in VN."}, "notes": ["The spectrum is that of independent particles, without local fields or spin–orbit coupling. The free electrons' damping isn't calculated, but taken as 0.1 eV. The transitions between bands are smeared by 0.1 eV, and their lifetimes, which would smooth peaks and dips, are left out.", "A reflectance is a flat surface's at normal incidence, and the colour is that of its mirror reflection in daylight. They and ε are means over polarisations. The film is free-standing and has that mean ε, and the sunlight is AM1.5G. The sphere is far smaller than the wavelength, and a value for a range is a mean over photon energy.", "The 4f electrons of Tm are held in the core, so every transition from or to them is missing.", "The lowest plasmon is taken as the first energy at which ε₁ rises through zero with an ε₂ under 2, or under 5 if that zero is sharp. The strongest peak of energy loss can lie far higher. Over 8 eV ε₁ often grazes zero, so the plasmon can be many eV wide, and another zero could have counted. Its energy hasn't been tested against measurement.", "The remaining notes are on the crystal's structure and ground state.", "Tm is calculated as trivalent, with its 4f electrons held in the core, so their moment and levels are left out. Its PAW file is pslibrary's, regenerated with an added f projector that was set by agreement with VASP."], "values": {"unscreened_plasma_energy_of_free_electrons_eV": 6.62, "lowest_plasmon_eV": 12.35, "interband_onset_eV": null, "reflectance_percent": {"450 nm": 71, "550 nm": 75, "633 nm": 71, "650 nm": 70}, "permittivity_at_633_nm": {"ε1": -17, "ε2": 33}, "interband_ε2": {"0.5 eV": 69, "0.75 eV": 26, "1 eV": 37, "1.25 eV": 42, "1.5 eV": 38, "2 eV": 31, "3 eV": 9.9, "5 eV": 6.8}, "plasmonic_quality_−ε1/ε2_at_633_nm": 0.52, "colour_CIELAB": {"L*": 89, "a*": -1, "b*": 2, "C*": 3}, "sunlight_absorbed_by_an_opaque_piece_percent": 28, "daylight_through_a_10_nm_film_percent": 16, "absorption_of_a_small_sphere_in_water_um2_per_um3": {"400 to 700 nm": 12, "700 to 1350 nm": 3.4}, "mean_interband_ε2_from_800_to_2500_nm": 39}, "structure": {"cell": {"a": 4.574}, "sites": [["Tm", "1a", 0, 0, 0], ["In", "3c", 0, 0.5, 0.5]], "relaxed_in": "r²SCAN", "starting_structure": "a measured one from the Crystallography Open Database"}, "ground_state": {"method": "r²SCAN", "program": "our DFT code", "energy_above_hull_meV_per_atom": 0, "magnetic_order_without_4f_moments": "none"}, "notes_on_the_results": {"notes": ["With the transitions between bands, the lowest plasmon lies at 12.35 eV, where the mean ε₁ rises through zero and ε₂, with the free electrons' part, is 0.13.", "Up to 8 eV, the mean ε₂ of the transitions between bands has a local peak of 43 at 1.2 eV. It is already over 1 at 0.3 eV, the lowest energy that is looked at, so no onset is given. A clear window, in which it stays under 1 just above the plasmon, is looked for only where the plasmon lies under 5 eV.", "The absorption of a small sphere of it in water has no strong, clear peak between 0.5 and 5 eV, but rises to 68 μm² per μm³ by 5 eV. The sphere's plasmon needs ε₁ near −3.5 and a small ε₂."]}, "run_times": {"this_property": ["Our DFT code, r²SCAN single point with independent-particle optics (4 atoms, 686 k-points, 33 empty bands): 4.3 min on 4 vCPUs (AMD EPYC)."]}}